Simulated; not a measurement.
{"formula": "Sr3TiVO7", "space_group": "I4mm", "property": "a calculation that gave no result", "of": {"calculation": "piezoelectricity"}, "method": {"name": "piezoelectricity, for the crystal as relaxed in r²SCAN+U (U = 1.4 eV on Ti and 1 eV on V)", "program": "dft"}, "notes": ["Perturbation theory here doesn't take r²SCAN+U with spin. So this calculation moves atoms for the vibrations and the Born charges, and takes the electronic permittivity from HSE06, or failing that from PBEsol. It also repeats the whole in PBEsol, for comparison.", "The remaining notes are on the crystal's structure and ground state.", "r²SCAN+U can choose the wrong magnetic order, or give one to a crystal that really has none.", "A U can give moments to a compound with one d electron that really has none, as it does the metal SrVO₃, and VO₂, whose ions really pair."], "caution": "The crystal's structure or ground state is in some doubt; see the notes after the results.", "structure": {"cell": {"a": 3.911, "c": 20.034}, "sites": [["Sr", "2a", 0, 0, 0], ["Sr", "2a", 0, 0, 0.1766], ["Sr", "2a", 0, 0, 0.365], ["Ti", "2a", 0, 0, 0.7778], ["V", "2a", 0, 0, 0.5828], ["O", "2a", 0, 0, 0.4893], ["O", "2a", 0, 0, 0.6779], ["O", "2a", 0, 0, 0.8747], ["O", "4b", 0, 0.5, 0.0844], ["O", "4b", 0, 0.5, 0.276]], "relaxed_in": "r²SCAN+U (U = 1.4 eV on Ti and 1 eV on V)", "starting_structure": "a calculated one, made by putting other elements into a structure from the Materials Project or the Crystallography Open Database and relaxing it with the learned potential PET-OMat"}, "ground_state": {"method": "r²SCAN+U", "program": "dft", "energy_above_hull_meV_per_atom": 4, "magnetic_order": "antiferromagnetic", "kind_of_order_is_decided_in_this_method": false}, "notes_on_the_results": {"notes": ["Under a small strain the magnetic atoms' orbitals changed their filling, so the response couldn't be followed.", "The remaining notes are on the crystal's structure and ground state.", "The magnetic order is undecided, since a last start reached a state below the one that is given, and no other orders were tried there.", "Relaxed from bonds that are long and short in turn from ion to ion, which the starting structure's symmetry forbids, the crystal reaches a state with parallel spins that lies 23 meV per V below the state that is given, with a gap of about 0.6 eV. That shifts atoms by up to 0.06 Å, and the gain includes any tilts or other moves that come with it. So it would distort, and the values are the undistorted crystal's."]}, "run_times": {"this_calculation": ["r²SCAN+U finite-difference Γ-point phonons with their ground state, 2 runs (24 atoms, spin-polarised): 83 min (72 k-points) and 3.1 h (320 k-points) on 16 vCPUs (AMD EPYC).", "r²SCAN+U single point with Berry-phase polarisation, 34 runs (24 atoms, spin-polarised): from 40 s to 5.9 min (both of those: 7×7×7 k-mesh) on 16 vCPUs (AMD EPYC), summing to 88 min.", "HSE06 single point (24 atoms, 32 k-points, spin-polarised): 14 min on 16 vCPUs (AMD EPYC).", "PBEsol+U single point, 4 runs (24 atoms, spin-polarised): from 15 s (24 k-points, light settings) to 24 s (32 k-points) on 4 vCPUs, summing to 85 s.", "PBEsol+U single point (24 atoms, 128 k-points, spin-polarised): 20 s on 16 vCPUs (AMD EPYC).", "PBEsol+U search for the lowest filling of the orbitals, 2 runs (24 atoms, 15 k-points, spin-polarised, light settings): 15 s to 2.0 min each on 4 vCPUs.", "PBEsol+U single point with band energies, 2 runs (24 atoms, 128 k-points, spin-polarised): 27 s (bands at 12 k-points) and 42 s (bands at 79 k-points) on 16 vCPUs (AMD EPYC).", "PBEsol+U DFPT permittivity and Born charges with their ground state (24 atoms, 128 k-points, 256-point k-mesh for the field's response in a reduced basis, spin-polarised): 5.5 min on 32 vCPUs (AMD EPYC).", "Together these used 102 vCPU-hours."]}}